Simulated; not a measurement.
{"formula": "AgSbBr4", "space_group": "C2/c", "property": "band gap", "method": {"name": "HSE06, without phonons or spin–orbit coupling, but for the values that name the coupling", "program": "dft", "known_error": "In our tests on 80 compounds of Cu or Ag, HSE06 missed the measured gap by 0.35 eV on average, and was usually too narrow."}, "notes": ["HSE06's band edges were sought on its k-mesh, at points where the ground state's bands lie at or near their edges, and where its own levels pointed to a narrower gap. So a place that symmetry doesn't fix is usually taken from those bands, and is only rough.", "The change that spin–orbit coupling makes to the gap is from HSE06 made self-consistent with it.", "Coordinates of k are in the reciprocal axes of the conventional cell."], "structure": {"cell": {"a": 8.068, "b": 15.733, "c": 6.992, "beta": 125.28}, "sites": [["Ag", "4e", 0, 0.1716, 0.25], ["Sb", "4e", 0, 0.6687, 0.25], ["Br", "8f", 0.231, 0.3143, 0.2455], ["Br", "8f", 0.2473, 0.4432, 0.7701]], "relaxed_in": "r²SCAN+rVV10", "starting_structure": "a calculated one from the Alexandria database"}, "values": {"band_gap_eV": 2.77, "gap_type": "indirect", "valence_top_at": "zone-boundary point k = (0, 1, 0)", "conduction_bottom_at": "near k = (0.17, 1, −0.31)", "least_direct_gap_eV": 2.89, "least_direct_gap_at": "zone-boundary point k = (0, 1, 0)", "band_gap_with_spin_orbit_eV": 2.65, "least_direct_gap_with_spin_orbit_eV": 2.74}, "ground_state": {"method": "r²SCAN+rVV10", "program": "dft", "energy_above_hull_meV_per_atom": 15, "band_gap_eV": 2.25, "band_gap_with_spin_orbit_eV": 2.14, "magnetic_order": "none"}, "notes_on_the_results": {"notes": ["At their nearest, the two edges' k-points lie 0.28 Å⁻¹ apart."]}, "run_times": {"this_property": ["HSE06 single point with band energies, 2 runs (12 atoms): 8 s (12 k-points, bands at 2 k-points) and 26 s (36 k-points, bands at 5 k-points) on 16 vCPUs.", "HSE06+SOC single point with band energies (12 atoms, 12 k-points, bands at 2 k-points): 1.9 min on 16 vCPUs (Intel Xeon).", "Together these used 40 vCPU-minutes."]}}